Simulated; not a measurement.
{"formula": "Fe5W(PO4)6", "space_group": "P1", "property": "Bader charges", "method": {"name": "r²SCAN+U (U = 2.5 eV on Fe and 3 eV on W), with Bader's analysis of the density", "program": "our DFT code", "known_error": "In our tests on over 100 crystals, our DFT code's and VASP's mean charges of an element differed by 0.01 e in the median, and by about 0.3 e at most, in perchlorates, where our DFT code's match a calculation with all the electrons."}, "notes": ["Sites are numbered by element in the order of the structure's list, and are given only where an element's atoms differ by 0.05 e or more.", "A Bader charge is not an oxidation state: in a salt it's usually smaller, and in an alloy it also counts how the atoms share the space.", "Our own script averages the atoms' charges, and gives any maximum of the density on a bond between two like atoms of a non-metal or metalloid to those atoms.", "The values leave out spin–orbit coupling.", "The remaining notes are on the crystal's structure and ground state.", "The gap in r²SCAN+U may be too narrow, but a U on Mo or W can also open a gap in a crystal that is really a metal.", "The magnetic orders were compared without spin–orbit coupling, which is strong on W, and can change which is lowest.", "r²SCAN+U can choose the wrong magnetic order, or give one to a crystal that really has none.", "With a U, an order of the d orbitals can distort a crystal far more than it really does."], "caution": "The crystal's structure or ground state is in some doubt; see the notes after the results.", "structure": {"cell": {"a": 8.447, "b": 8.522, "c": 8.527, "alpha": 60.73, "beta": 61.03, "gamma": 61.02}, "sites": [["Fe", "1a", 0, 0, 0], ["Fe", "1a", 0.1407, 0.1432, 0.1412], ["Fe", "1a", 0.5007, 0.5021, 0.501], ["Fe", "1a", 0.6428, 0.6457, 0.6446], ["Fe", "1a", 0.7858, 0.7906, 0.7906], ["W", "1a", 0.287, 0.2899, 0.2895], ["P", "1a", 0.0969, 0.6934, 0.3984], ["P", "1a", 0.1886, 0.6076, 0.8917], ["P", "1a", 0.3967, 0.0997, 0.694], ["P", "1a", 0.603, 0.8934, 0.1889], ["P", "1a", 0.6936, 0.3989, 0.1004], ["P", "1a", 0.8895, 0.1906, 0.607], ["O", "1a", 0.0289, 0.6369, 0.8363], ["O", "1a", 0.0547, 0.2129, 0.4067], ["O", "1a", 0.0874, 0.8828, 0.2342], ["O", "1a", 0.1443, 0.531, 0.3277], ["O", "1a", 0.1473, 0.7587, 0.963], ["O", "1a", 0.2087, 0.4082, 0.0579], ["O", "1a", 0.2346, 0.0859, 0.8849], ["O", "1a", 0.2534, 0.6452, 0.4675], ["O", "1a", 0.3255, 0.1446, 0.5321], ["O", "1a", 0.3854, 0.5884, 0.7362], ["O", "1a", 0.4011, 0.0586, 0.21], ["O", "1a", 0.4628, 0.2578, 0.6451], ["O", "1a", 0.532, 0.3254, 0.1462], ["O", "1a", 0.5535, 0.906, 0.7007], ["O", "1a", 0.5853, 0.7359, 0.3831], ["O", "1a", 0.6322, 0.8402, 0.0296], ["O", "1a", 0.6444, 0.4648, 0.2575], ["O", "1a", 0.6973, 0.5562, 0.9075], ["O", "1a", 0.7337, 0.386, 0.5855], ["O", "1a", 0.7545, 0.9668, 0.1479], ["O", "1a", 0.836, 0.0304, 0.6369], ["O", "1a", 0.8863, 0.237, 0.0887], ["O", "1a", 0.9012, 0.699, 0.5535], ["O", "1a", 0.9613, 0.1505, 0.7583]], "relaxed_in": "r²SCAN+U (U = 2.5 eV on Fe and 3 eV on W)", "starting_structure": "a calculated one from the Materials Project"}, "values": {"mean_charges_e": {"Fe": 1.88, "W": 3.0, "P": 3.9, "O": -1.49}, "charges_of_unlike_sites_e": {"Fe1": 2.07, "Fe2": 1.58, "Fe3": 2.07, "Fe4": 1.59, "Fe5": 2.07, "O1": -1.5, "O2": -1.45, "O3": -1.52, "O4": -1.4, "O5": -1.5, "O6": -1.46, "O7": -1.51, "O8": -1.51, "O9": -1.41, "O10": -1.52, "O11": -1.46, "O12": -1.51, "O13": -1.41, "O14": -1.51, "O15": -1.52, "O16": -1.5, "O17": -1.51, "O18": -1.52, "O19": -1.51, "O20": -1.5, "O21": -1.5, "O22": -1.52, "O23": -1.52, "O24": -1.5}, "mean_basin_volumes_Å3": {"Fe": 8.9, "W": 9.7, "P": 2.8, "O": 15.3}}, "ground_state": {"method": "r²SCAN+U", "program": "our DFT code", "energy_above_hull_meV_per_atom": 25, "magnetic_order": "ferrimagnetic", "kind_of_order_is_decided_in_this_method": false}, "notes_on_the_results": {"notes": ["The remaining notes are on the crystal's structure and ground state.", "The crystal's structure is within 0.1 Å of space group R3.", "The crystal's relaxation began in space group R3 with 36 atoms in the primitive cell, and didn't keep that symmetry.", "The magnetic order is undecided, since the lowest states are too close to rank with confidence."]}, "run_times": {"this_property": ["Our DFT code, r²SCAN+U single point with Bader charges (36 atoms, 90 k-points, spin-polarised): 4.6 min on 16 vCPUs (AMD EPYC)."]}}